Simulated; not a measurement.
{"property": "hyperfine couplings of a paramagnetic defect, as ESR and ENDOR would see them", "host": "silicon", "formula": "Si", "defect": "Au on a site of Si next to Sn on a site of Si", "symbol": "Au_Si–Sn_Si", "charge": 1, "spin_S": "1", "method": "Every coupling is calculated by DFT, and not measured, in the plane-wave PAW program VASP 6.6.1 (a patched build), with the tensors as in Szász, Hornos, Marsman and Gali (Phys. Rev. B 88, 075202). Each is under its method's name: the screened hybrid HSE06; DD-PBE0, an unscreened hybrid with a share of 1/ε∞ = 0.089 of exact exchange (with ε∞ from HSE06 in our DFT code); the meta-GGA r²SCAN; or the GGA PBEsol. With less exact exchange a trapped carrier tends to spread further. The cell has 216 sites, on r²SCAN's lattice from our DFT code, with the Γ point alone, a cutoff of 400 eV and the PAW files Au, Si_GW and Sn_d_GW. The starting structure and the spin came from an earlier search over sites, shapes and spins, in r²SCAN and HSE06 in our DFT code. HSE06 relaxed it at that spin, aiming at forces under 0.05 eV/Å. Each method was then made self-consistent at that one structure and spin, from HSE06's orbitals. To show the one k-point's error, which is probably smaller in the hybrids, PBEsol was also run on a 2×2×2 Monkhorst–Pack mesh. The contact term includes VASP's perturbative term for the core's polarisation at Au, which VASP finds with a GGA's potential in every method. It leaves out the frozen core's polarisation at Si and Sn. No quadrupole coupling is given for Au, as the field gradient there depends too much on the PAW file or on spin–orbit coupling. No zero-field splitting is given, since this method can't give one for spins on heavier atoms or on separate anions. The calculation is scalar-relativistic, with no spin–orbit coupling, and so has no g shift and no orbital term. It has no vibrations either. Nuclear spins, moments and abundances are from EasySpin's table, after Stone (IAEA INDC(NDS)-0658 and 0650).", "lab_check": "For transition-metal guests' own nuclei, the method missed its check against 28 measured couplings: HSE06's median error in a coupling's size was 39%, with 8 within 30%. DD-PBE0's was 39%, r²SCAN's 51% and PBEsol's 48%. Even the 16 d³ and d⁵ ions of V to Fe, which have little orbital moment, were all too small in size in HSE06, by 30 to 57%. The 5 d⁷ and d⁸ ions of Co, Ni and Cu, whose orbital term is left out, were all too large, by 15 to 216%. For nuclei other than transition-metal guests' own, the method passed its check against 73 measured couplings of 45 centres: HSE06's median error in a coupling's size was 7%, with 65 within 30%. DD-PBE0's was 7%, r²SCAN's 10% and PBEsol's 19%. HSE06's median error in 16 measured quadrupole couplings' sizes was 8%, and 58 of 71 centres had the point group of their source's model. Signs weren't checked, and many of the measured values were read from abstracts or from others' tables. Another 8 measured centres have no finished calculation.", "known_error": "In tests in HSE06 on a few centres, the largest coupling of the atom with the most spin changed by up to 7% in a cell twice as large (5 centres, in SiC, AlN, Si₃N₄ and HfO₂), by up to 3% with a higher cutoff and finer grids (9 centres), and by under 1% when relaxed further (10). In the first two of those tests, weaker couplings changed by up to 11% and 6%. All of those were at the Γ point. For five more centres in smaller cells of InGaZnO₄, In₂O₃ and ZnO, three of them at a mean-value point, the higher cutoff and finer grids changed none by over 4%. In narrower gaps the spin reaches further, and the errors are larger: for Se⁺ in Si, in PBEsol, 512 sites on a mesh changed the nearest Si's coupling by about 20%, and a weaker one by over a factor of two. Each PAW file was tested on a few small radicals or free ions, against all-electron X2C in PySCF in the same functional, with the coupling's operator by our own code. Each isotope below has VASP's error in a for the worst test with s-like spin, and for the worst with pure p or d spin, whose a comes from polarisation alone, where there was such a test. Those errors are percentages of the all-electron HSE06 value, and a positive one lies on the side away from zero. With p or d spin, much of r²SCAN's and PBEsol's difference from HSE06 in a is this error in the core's treatment, so b and the atoms' spins compare the functionals more fairly. The field gradients weren't tested in that way. Quadrupole couplings of B, Zn, Ga, Ge and In may be somewhat off. Searching 61 defects again, with three times the random moves, found a lower state at 7 of their 183 stable charges (4%).", "definitions": "Couplings are for H = S·A·I, with the state's whole spin S, and include the sign of the isotope's magnetic moment. The isotropic part a is the contact term. The axial part b is half of the dipolar principal value of largest size, so an axial tensor has a + 2b along its axis and a − b across it. At g = 2, 28.0 MHz splits a line by 1 mT. Vzz is the electric field gradient's principal value of largest size, and η is |Vxx − Vyy|/|Vzz|. In the methods other than HSE06, b and Vzz are from the principal values whose axes lie nearest to HSE06's. An atom's spin is the net spin, in electrons, of all the space that is nearer to it than to any other atom, so a vacancy's is shared among its neighbours. The parts by angular momentum are those within its PAW sphere, which misses much of a diffuse orbital and can take in some of a neighbour's. Places are in Å from the defect's middle. They and the axes are in the Cartesian frame of the primitive cell below. A small v is a vacancy.", "notes": ["Another state, with S = 0, was relaxed too, and in HSE06 lies 0.01 eV above this one, which is too close to tell which is the ground state.", "In PBEsol on the mesh a level is partly filled, or a filled one lies above an empty one, so there the state isn't a gapped ground state at this spin.", "Spin lies in the d shell of Au. Except in high-spin d⁵ and octahedral d³, the missing orbital term can change its couplings by up to a factor of three, or even their sign."], "structure_in_HSE06": {"in_words": "One Au lies 0.33 Å from a 4-fold site of Si, with 3 Si at 2.42 Å and 1 Sn at 2.70 Å. One Sn lies on a 4-fold site of Si, with 3 Si at 2.54 Å and 1 Au at 2.70 Å. Those two atoms are 2.70 Å apart.", "atoms_as_element_x_y_z_spin": ["Au -0.78 0.78 0.78 0.32", "Sn 0.78 -0.78 -0.78 0.01", "Si 0.90 2.00 2.02 0.25", "Si -2.02 2.00 -0.90 0.25", "Si -2.02 -0.89 2.02 0.25", "Si 2.22 0.74 -2.22 0.02", "Si -0.75 -2.22 -2.21 0.02", "Si 2.21 -2.22 0.75 0.02"]}, "spin_on_all_atoms_by_element": {"HSE06": {"Au": 0.32, "Si": 1.67, "Sn": 0.01}, "DD-PBE0": {"Au": 0.29, "Si": 1.69, "Sn": 0.02}, "r²SCAN": {"Au": 0.29, "Si": 1.7, "Sn": 0.01}, "PBEsol": {"Au": 0.26, "Si": 1.72, "Sn": 0.02}, "PBEsol on the mesh": {"Au": 0.28, "Si": 1.7, "Sn": 0.03}}, "isotopes": {"¹¹⁹Sn": {"I": "1/2", "γ/2π_MHz/T": -15.966, "natural_abundance_percent": 8.59, "tests_on_radicals": {"with s-like spin": {"all_electron_a_in_HSE06_MHz": -4108, "VASP's_error_percent": {"HSE06": -2, "r²SCAN": -3, "PBEsol": 4}}, "with pure p spin": {"all_electron_a_in_HSE06_MHz": -1134, "VASP's_error_percent": {"HSE06": -9, "r²SCAN": -22, "PBEsol": 8}}, "VASP's_error_in_b_in_HSE06_percent": 0}}, "¹⁹⁷Au": {"I": "3/2", "γ/2π_MHz/T": 0.741, "Q_barn": 0.547, "natural_abundance_percent": 100.0, "tests_on_radicals": {"with pure d spin": {"all_electron_a_in_HSE06_MHz": -179, "VASP's_error_percent": {"HSE06": -9, "PBEsol": 14}}, "with s-like spin": {"all_electron_a_in_HSE06_MHz": 2786, "VASP's_error_percent": {"HSE06": 5, "r²SCAN": 8, "PBEsol": 12}}, "VASP's_error_in_b_in_HSE06_percent": 25}}, "²⁹Si": {"I": "1/2", "γ/2π_MHz/T": -8.465, "natural_abundance_percent": 4.6832, "tests_on_radicals": {"with s-like spin": {"all_electron_a_in_HSE06_MHz": -416, "VASP's_error_percent": {"HSE06": 1, "r²SCAN": -5, "PBEsol": 2}}, "with pure p spin": {"all_electron_a_in_HSE06_MHz": -145, "VASP's_error_percent": {"HSE06": 3, "r²SCAN": -15, "PBEsol": 8}}, "VASP's_error_in_b_in_HSE06_percent": -1}}}, "about_the_shells": "No symmetry was imposed on the runs. The approximate point group has those of the crystal's operations that keep the nearby atoms within 0.07 Å (0.2 Å in a flexible network, if its bonds match), and the main spins and their couplings within 15%, in HSE06 or on a mesh if one was run. Spins and tensors are averaged over it, since the supercell and its k-point often have less symmetry than the defect. Where they split like nuclei by more than that, the group found is too low. A shell is the nuclei of one element that lie about as far from the defect's middle and whose principal values match within about 5% of the largest, by symmetry or by chance. Its values are their mean, and its place, neighbours and axis are those of one of them. Only the defect's own atoms, those with the most spin and the most strongly coupled are given, and none that lies nearly as close to the defect's image in the next cell. The values are for one frozen structure, whose spin can be gathered on fewer atoms than ESR finds. A real centre that hops or tunnels between like distortions shows their average, and one on another of the host's sites may differ.", "approximate_point_group": "C3v", "shells": [{"nucleus": "¹¹⁹Sn", "count": 1, "role": "the defect's own", "caution": "Some of these results are doubtful; see the notes after them.", "place_Å": "0.78 -0.78 -0.78", "from_the_nearest_atom_with_the_most_spin_Å": 2.7, "neighbours": "3 Si at 2.54 Å and 1 Au at 2.70 Å", "spin_on_each_atom": {"HSE06": 0.011, "DD-PBE0": 0.018, "r²SCAN": 0.014, "PBEsol": 0.024, "PBEsol on the mesh": 0.026}, "spin_in_its_sphere_in_HSE06": {"s": -0.003, "d": 0.009, "f": 0.001}, "isotropic_a_MHz": {"HSE06": 57.9, "DD-PBE0": 49.2, "r²SCAN": 52.5, "PBEsol": 34.4, "PBEsol on the mesh": 23.8}, "axial_b_MHz": {"HSE06": 4.72, "DD-PBE0": 3.61, "r²SCAN": 3.14, "PBEsol": 3.58, "PBEsol on the mesh": 1.08}, "principal_values_in_HSE06_MHz": [67.3, 53.2, 53.2], "axis_of_b_in_HSE06": "0.58 -0.58 -0.58", "notes_on_the_results": {"caution": ["Between the one k-point and the mesh, PBEsol differs by over a third in this shell's largest hyperfine coupling, so every method is rough there."]}}, {"nucleus": "¹⁹⁷Au", "count": 1, "role": "the defect's own and the one with the most spin in HSE06", "place_Å": "-0.78 0.78 0.78", "neighbours": "3 Si at 2.42 Å and 1 Sn at 2.70 Å", "spin_on_each_atom": {"HSE06": 0.317, "DD-PBE0": 0.29, "r²SCAN": 0.292, "PBEsol": 0.257, "PBEsol on the mesh": 0.278}, "spin_in_its_sphere_in_HSE06": {"s": -0.005, "p": 0.168, "d": 0.046}, "isotropic_a_MHz": {"HSE06": -34.9, "DD-PBE0": -25.7, "r²SCAN": -36.6, "PBEsol": -12.6, "PBEsol on the mesh": -13.8}, "core's_part_of_a_in_HSE06_MHz": -1.72, "axial_b_MHz": {"HSE06": -10.7, "DD-PBE0": -9.44, "r²SCAN": -9.61, "PBEsol": -8.02, "PBEsol on the mesh": -8.54}, "principal_values_in_HSE06_MHz": [-56.3, -24.2, -24.2], "axis_of_b_in_HSE06": "0.58 -0.58 -0.58"}, {"nucleus": "²⁹Si", "count": 3, "place_Å": "0.90 2.00 2.02", "from_the_nearest_atom_with_the_most_spin_Å": 2.42, "neighbours": "3 Si at 2.34 to 2.36 Å and 1 Au at 2.42 Å", "spin_on_each_atom": {"HSE06": 0.252, "DD-PBE0": 0.225, "r²SCAN": 0.231, "PBEsol": 0.192, "PBEsol on the mesh": 0.204}, "spin_in_its_sphere_in_HSE06": {"s": 0.009, "p": 0.095, "d": 0.004}, "isotropic_a_MHz": {"HSE06": -32.1, "DD-PBE0": -27.1, "r²SCAN": -34.5, "PBEsol": -25.2, "PBEsol on the mesh": -29.5}, "axial_b_MHz": {"HSE06": -15.4, "DD-PBE0": -13.5, "r²SCAN": -14.0, "PBEsol": -11.2, "PBEsol on the mesh": -11.8}, "principal_values_in_HSE06_MHz": [-63.0, -17.1, -16.3], "axis_of_b_in_HSE06": "0.61 0.56 0.56"}, {"nucleus": "²⁹Si", "count": 6, "place_Å": "-4.70 -3.53 1.96", "from_the_nearest_atom_with_the_most_spin_Å": 5.94, "neighbours": "4 Si at 2.35 to 2.36 Å", "spin_on_each_atom": {"HSE06": 0.032, "DD-PBE0": 0.031, "r²SCAN": 0.032, "PBEsol": 0.03, "PBEsol on the mesh": 0.032}, "spin_in_its_sphere_in_HSE06": {"s": 0.002, "p": 0.013, "d": 0.001}, "isotropic_a_MHz": {"HSE06": -7.58, "DD-PBE0": -7.01, "r²SCAN": -9.29, "PBEsol": -7.19, "PBEsol on the mesh": -9.61}, "axial_b_MHz": {"HSE06": -2.27, "DD-PBE0": -2.2, "r²SCAN": -2.24, "PBEsol": -2.04, "PBEsol on the mesh": -1.99}, "principal_values_in_HSE06_MHz": [-12.1, -5.42, -5.2], "axis_of_b_in_HSE06": "0.62 0.62 -0.47"}, {"nucleus": "²⁹Si", "count": 3, "place_Å": "-4.68 4.67 -0.78", "from_the_nearest_atom_with_the_most_spin_Å": 5.73, "neighbours": "4 Si at 2.36 to 2.37 Å", "spin_on_each_atom": {"HSE06": 0.023, "DD-PBE0": 0.022, "r²SCAN": 0.023, "PBEsol": 0.022, "PBEsol on the mesh": 0.023}, "spin_in_its_sphere_in_HSE06": {"s": 0.001, "p": 0.01, "d": 0.001}, "isotropic_a_MHz": {"HSE06": -5.8, "DD-PBE0": -5.18, "r²SCAN": -6.74, "PBEsol": -4.98, "PBEsol on the mesh": -6.96}, "axial_b_MHz": {"HSE06": -1.69, "DD-PBE0": -1.62, "r²SCAN": -1.66, "PBEsol": -1.51, "PBEsol on the mesh": -1.49}, "principal_values_in_HSE06_MHz": [-9.17, -4.21, -4.01], "axis_of_b_in_HSE06": "0.59 -0.59 0.56"}, {"nucleus": "²⁹Si", "count": 6, "place_Å": "2.17 3.34 0.59", "from_the_nearest_atom_with_the_most_spin_Å": 3.91, "neighbours": "4 Si at 2.34 to 2.36 Å", "spin_on_each_atom": {"HSE06": 0.036, "DD-PBE0": 0.036, "r²SCAN": 0.034, "PBEsol": 0.037, "PBEsol on the mesh": 0.038}, "spin_in_its_sphere_in_HSE06": {"s": 0.001, "p": 0.011, "d": 0.004}, "isotropic_a_MHz": {"HSE06": -2.77, "DD-PBE0": -2.83, "r²SCAN": -5.47, "PBEsol": -3.61, "PBEsol on the mesh": -5.48}, "axial_b_MHz": {"HSE06": -2.05, "DD-PBE0": -1.97, "r²SCAN": -1.96, "PBEsol": -1.82, "PBEsol on the mesh": -1.79}, "principal_values_in_HSE06_MHz": [-6.87, -0.86, -0.6], "axis_of_b_in_HSE06": "0.66 0.66 -0.36"}, {"nucleus": "²⁹Si", "count": 3, "place_Å": "-0.75 -2.22 -2.21", "from_the_nearest_atom_with_the_most_spin_Å": 4.24, "neighbours": "3 Si at 2.34 to 2.37 Å and 1 Sn at 2.54 Å", "spin_on_each_atom": {"HSE06": 0.022, "DD-PBE0": 0.023, "r²SCAN": 0.024, "PBEsol": 0.024, "PBEsol on the mesh": 0.024}, "spin_in_its_sphere_in_HSE06": {"s": 0.001, "p": 0.01}, "isotropic_a_MHz": {"HSE06": -2.48, "DD-PBE0": -2.06, "r²SCAN": -3.76, "PBEsol": -1.95, "PBEsol on the mesh": -3.02}, "axial_b_MHz": {"HSE06": -1.62, "DD-PBE0": -1.65, "r²SCAN": -1.67, "PBEsol": -1.62, "PBEsol on the mesh": -1.6}, "principal_values_in_HSE06_MHz": [-5.72, -0.95, -0.77], "axis_of_b_in_HSE06": "0.63 0.55 0.55"}, {"nucleus": "²⁹Si", "count": 6, "place_Å": "4.87 6.04 0.59", "from_the_nearest_atom_with_the_most_spin_Å": 7.72, "neighbours": "4 Si at 2.35 to 2.36 Å", "spin_on_each_atom": {"HSE06": 0.014, "DD-PBE0": 0.014, "r²SCAN": 0.015, "PBEsol": 0.015, "PBEsol on the mesh": 0.015}, "spin_in_its_sphere_in_HSE06": {"s": 0.001, "p": 0.006, "d": 0.001}, "isotropic_a_MHz": {"HSE06": -2.59, "DD-PBE0": -2.47, "r²SCAN": -3.54, "PBEsol": -2.7, "PBEsol on the mesh": -4.64}, "axial_b_MHz": {"HSE06": -1.01, "DD-PBE0": -1.05, "r²SCAN": -1.07, "PBEsol": -1.07, "PBEsol on the mesh": -0.83}, "principal_values_in_HSE06_MHz": [-4.6, -1.64, -1.51], "axis_of_b_in_HSE06": "0.68 0.67 -0.29"}], "agreement_between_methods": {"about": "Each is against HSE06. The overlap is 1 − Σ|s − s′|/Σ(|s| + |s′|) over all atoms, and is 1 where their spins are the same. The counts and the mean are over the shells above that have a principal value of 5 MHz or more in HSE06, and the mean is of the changes' sizes, in the principal value whose axis lies nearest to that of HSE06's largest.", "DD-PBE0": {"overlap_of_the_atoms'_spins": 0.94, "shells_with_the_same_sign_of_a": "7 of 7", "same_strongest_shell": true, "mean_change_in_the_largest_principal_value_percent": 10}, "r²SCAN": {"overlap_of_the_atoms'_spins": 0.95, "shells_with_the_same_sign_of_a": "7 of 7", "same_strongest_shell": false, "mean_change_in_the_largest_principal_value_percent": 14}, "PBEsol": {"overlap_of_the_atoms'_spins": 0.87, "shells_with_the_same_sign_of_a": "7 of 7", "same_strongest_shell": false, "mean_change_in_the_largest_principal_value_percent": 21}}, "host_crystal": {"space_group": "Fd-3m", "primitive_cell_Å": ["0.0000 2.7221 -2.7221", "-2.7221 -2.7221 0.0000", "0.0000 2.7221 2.7221"], "supercell_matrix": [[-3, -6, -3], [-3, 0, 3], [-3, 0, -3]], "nearest_image_Å": 16.3}, "run_times": ["a rough start in PBEsol or PBEsol+U, an HSE06 relaxation, and the couplings in HSE06 and then in the three other methods, and in PBEsol on a mesh, in VASP (216 atoms): 6,918 s on 32 vCPUs (AMD EPYC).", "a rough start in PBEsol or PBEsol+U and an HSE06 relaxation of the other state, in VASP (216 atoms): 3,966 s on 32 vCPUs (AMD EPYC)."]}